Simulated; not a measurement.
{"formula": "YbB2", "space_group": "P6/mmm", "property": "plasma frequency and Fermi velocity", "method": {"name": "r²SCAN", "program": "The DFT code and BoltzTraP2 26.3.1", "known_error": "In our tests on 28 metals, its plasma frequencies missed the measured ones by 13% in the median and were mostly too high, most of all in the magnets Fe and FeSn, at 1.7 and 2.6 times the measured."}, "notes": ["BoltzTraP2 interpolated the bands from 8820 irreducible k-points. The sums over the Fermi surface are at 300 K, without spin–orbit coupling, averaged over magnetic domains. The plasma frequency is Drude's, unscreened. All electrons are taken to have one mean free path λ, which isn't calculated. Correlations that make electrons heavier are left out.", "These are the figures of the magnetic order that is given, and can change much with that order.", "The remaining notes are on the crystal's structure and ground state.", "r²SCAN binds trivalent Yb too weakly, by about 0.6 eV for each Yb atom beyond its usual error, and divalent YbCl₂ by 0.4, in our tests against measurement. It also puts Yb's filled 4f levels too high, which narrows the gap of a compound of divalent Yb or closes it."], "caution": "The crystal's structure or ground state is in some doubt; see the notes after the results.", "values": {"plasma_frequency_eV": 3.16, "rms_fermi_velocity_1e5_m_per_s": 1.59, "resistivity_times_mean_free_path_1e-16_ohm_m2": 11.4, "lowest_plasma_frequency_eV": 3.06, "highest_plasma_frequency_eV": 3.21, "resistivity_times_mean_free_path_along_best_axis_1e-16_ohm_m2": 10.1, "resistivity_times_mean_free_path_along_worst_axis_1e-16_ohm_m2": 12.2}, "structure": {"cell": {"a": 3.237, "c": 3.822}, "sites": [["Yb", "1a", 0, 0, 0], ["B", "2d", "1/3", "2/3", 0.5]], "relaxed_in": "r²SCAN", "starting_structure": "a measured one from the Crystallography Open Database"}, "ground_state": {"method": "r²SCAN", "program": "dft", "energy_above_hull_meV_per_atom": 16, "magnetic_order": "antiferromagnetic", "kind_of_order_is_decided_in_this_method": false}, "notes_on_the_results": {"notes": ["The plasma frequency is 3.21 eV in the ab plane and 3.06 along c, with a root mean square of 3.16. On their own k-mesh, these sums have 1.75 states per eV and atom at the Fermi level.", "The resistivity times λ is 12.2 × 10⁻¹⁶ Ω m² in the ab plane and 10.1 along c, with a harmonic mean of 11.4.", "The remaining notes are on the crystal's structure and ground state.", "The magnetic order is undecided, since the lowest states are too close to rank with confidence. DFT often gives a metal weak moments that the real one lacks, so this one's may not be real.", "Spin–orbit coupling takes the ground state's density of states at the Fermi level from 1.57 to 2.02 per eV per atom. So large a change may come from a sharp peak, and is then unreliable.", "Spin–orbit coupling takes the ground state's largest spin moment from 0.38 to 0.20 μB."]}, "run_times": {"this_property": ["r²SCAN single point with band energies, 22 runs (6 atoms, 3,672 k-points, spin-polarised): from 43 s to 84 s (both of those: bands at 819 k-points) on 16 vCPUs (AMD EPYC), summing to 25 min.", "BoltzTraP2, band interpolation and Boltzmann transport, 3 runs (6 atoms, 16 bands): from 13 s (184 irreducible k-points) to 20 s (1,221 irreducible k-points) on 4 vCPUs (Intel Xeon), summing to 48 s.", "BoltzTraP2, band interpolation and Boltzmann transport, 2 runs (6 atoms, 16 bands): 66 s (3,276 irreducible k-points) and 5.7 min (8,820 irreducible k-points) on 32 vCPUs (AMD EPYC).", "Together these used 10 vCPU-hours."]}}